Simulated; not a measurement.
{"formula": "Ti4PN2S", "space_group": "P-6m2", "property": "plasma frequency and Fermi velocity", "method": {"name": "r²SCAN", "program": "The DFT code and BoltzTraP2 26.3.1", "known_error": "In our tests on 28 metals, its plasma frequencies missed the measured ones by 13% in the median and were mostly too high, most of all in the magnets Fe and FeSn, at 1.7 and 2.6 times the measured."}, "notes": ["BoltzTraP2 interpolated the bands from 425 irreducible k-points. The sums over the Fermi surface are at 300 K, without spin–orbit coupling. The plasma frequency is Drude's, unscreened. All electrons are taken to have one mean free path λ, which isn't calculated. Correlations that make electrons heavier are left out."], "values": {"plasma_frequency_eV": 3.88, "rms_fermi_velocity_1e5_m_per_s": 4.19, "resistivity_times_mean_free_path_1e-16_ohm_m2": 14.3, "lowest_plasma_frequency_eV": 3.67, "highest_plasma_frequency_eV": 3.98, "resistivity_times_mean_free_path_along_best_axis_1e-16_ohm_m2": 13.6, "resistivity_times_mean_free_path_along_worst_axis_1e-16_ohm_m2": 16.0}, "structure": {"cell": {"a": 3.172, "c": 11.136}, "sites": [["Ti", "2g", 0, 0, 0.3471], ["Ti", "2h", "1/3", "2/3", 0.153], ["P", "1a", 0, 0, 0], ["N", "2i", "2/3", "1/3", 0.2516], ["S", "1d", "1/3", "2/3", 0.5]], "relaxed_in": "r²SCAN", "starting_structure": "a calculated one from the Open Quantum Materials Database"}, "ground_state": {"method": "r²SCAN", "program": "dft", "energy_above_hull_meV_per_atom": 50, "magnetic_order": "none"}, "notes_on_the_results": {"notes": ["The plasma frequency is 3.98 eV in the ab plane and 3.67 along c, with a root mean square of 3.88. On their own k-mesh, these sums have 0.40 states per eV and atom at the Fermi level.", "The resistivity times λ is 13.6 × 10⁻¹⁶ Ω m² in the ab plane and 16.0 along c, with a harmonic mean of 14.3."]}, "run_times": {"this_property": ["r²SCAN single point with band energies, 2 runs (8 atoms, 576 k-points): 19 s (bands at 81 k-points) and 22 s (bands at 192 k-points) on 4 vCPUs (AMD EPYC).", "r²SCAN single point with band energies, 3 runs (8 atoms, 576 k-points): from 9 s (bands at 425 k-points) to 13 s (bands at 320 k-points) on 16 vCPUs (AMD EPYC), summing to 35 s.", "BoltzTraP2, band interpolation and Boltzmann transport, 3 runs (8 atoms, 6 bands): from 5 s (81 irreducible k-points) to 5 s (425 irreducible k-points) on 4 vCPUs (AMD EPYC), summing to 15 s.", "Together these used 13 vCPU-minutes."]}}